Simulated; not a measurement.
{"formula": "Nb2S3", "space_group": "P2_1/m", "property": "magnetic ground state among collinear orders", "method": {"name": "r²SCAN", "program": "dft", "known_error": "On metals with no moment on V to Ni or in an f shell in our tests, it told rightly whether a magnet has a net moment or is an antiferromagnet in 4 of 7, gave moments to 7 of 18 that have no magnetic order, and made weak magnets' moments several times too large. Its competing phases and elements may have used one too. Put on one zero, their energies agreed within 0.13 meV per atom in nine of ten, but about one magnetic run in fifty ended in another state."}, "notes": ["The moments are spins alone, and a site's is that within a sphere whose radius is about 0.4 of its atom's shortest bond.", "A label such as Nb1 counts that element's sites, in the structure's order.", "The polarisation is averaged over about 0.1 eV."], "caution": "Some of these results are doubtful; see the notes after them.", "structure": {"cell": {"a": 6.225, "b": 3.377, "c": 8.883, "beta": 102.77}, "sites": [["Nb", "2e", 0.1207, 0.25, 0.1362], ["Nb", "2e", 0.3145, 0.25, 0.5077], ["S", "2e", 0.5224, 0.25, 0.3031], ["S", "2e", 0.7377, 0.25, 0.0131], ["S", "2e", 0.9625, 0.25, 0.6565]], "relaxed_in": "r²SCAN", "starting_structure": "a calculated one from the Open Quantum Materials Database"}, "values": {"magnetic_order": "ferromagnetic", "kind_of_order_is_decided_in_this_method": false, "net_moment_μB_per_formula_unit": 0.15, "magnetisation_T": 0.019, "site_moments_μB": {"Nb1": 0.09}, "spin_polarisation_at_fermi_level_percent": 34, "list_of_orders": [{"order": "parallel spins", "energy_meV_per_magnetic_atom": 0}, {"order": "no moments", "energy_meV_per_magnetic_atom": 2.6}]}, "ground_state": {"method": "r²SCAN", "program": "dft", "energy_above_hull_meV_per_atom": 80}, "notes_on_the_results": {"notes": ["By their coarse meshes of k-points, the list's energies can be several meV off.", "The crystal lies 80 meV per atom above another structure of this formula, one from our own calculations in space group P6_322.", "The magnetic order is undecided, since the lowest states are too close to rank with confidence. The values are for one of them. DFT often gives a metal weak moments that the real one lacks, so this one's may not be real.", "This is the lowest state found from seven collinear starts. The list's distances and energies, per magnetic atom, are from rougher runs with fewer k-points, on the structure relaxed from parallel spins. With the two compared states relaxed and with the full k-points, the best other state lies 1.3 meV per magnetic atom higher. The atoms that count as magnetic here are half of the Nb."]}}